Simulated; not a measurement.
{"formula": "S", "space_group": "R-3", "property": "sound and Debye temperature", "units": {"Debye temperature": "K", "longitudinal speed of sound": "km/s", "transverse speed of sound": "km/s"}, "notes": ["The starting structure is a measured one from the Crystallography Open Database, with 6 atoms in the primitive cell.", "A method without structure_from relaxed the crystal itself. Its time sums all of its runs on this crystal, with any search of magnetic orders. A method with structure_from starts from that ground state, whose runs its time leaves out, and so does one with relaxed_again_from, which then relaxes the crystal by its own method. Runs on elements and free atoms, which many crystals share, are mostly left out too. Machines differ, so like runs' times can differ severalfold. K-points are counted before symmetry."], "calculated": {"the local density approximation": [{"method": "LDA, from the elastic constants", "program": "our DFT code", "structure_from": "LDA", "calculation": "Christoffel's equation for sound", "notes": ["LDA has no long-range dispersion forces, so any speed that rests on contacts between neutral layers, chains or molecules is unsure."], "values": {"longitudinal speed of sound": 3.84, "transverse speed of sound": 2.31, "Debye temperature": 266}, "vCPU_hours": 0.052, "longest_run": "Our DFT code, LDA relaxation in a fixed cell for the elastic constants (6 atoms, 175 k-points, 5 steps): 12 s on 4 vCPUs (Intel Xeon)"}], "GGAs": [{"method": "PBE, from the elastic constants", "program": "our DFT code", "structure_from": "PBE", "calculation": "Christoffel's equation for sound", "notes": ["PBE has no long-range dispersion forces, so any speed that rests on contacts between neutral layers, chains or molecules is unsure."], "caution": "Some of these results are doubtful; see the notes after them.", "values": {"longitudinal speed of sound": 1.31, "transverse speed of sound": 0.796, "Debye temperature": 73.7}, "vCPU_hours": 0.1, "longest_run": "Our DFT code, PBE relaxation in a fixed cell for the elastic constants (6 atoms, 5×5×5 k-mesh, 7 steps): 6 s on 16 vCPUs (AMD EPYC)", "notes_on_the_results": {"notes": ["Its relaxation moved far from the starting structure, so its bonding may differ from the real crystal's.", "Its layers, chains or molecules are all but unbound in this functional, so its volume probably depends on where the relaxation stopped."]}}, {"method": "PBEsol, from the elastic constants", "program": "our DFT code", "structure_from": "PBEsol", "calculation": "Christoffel's equation for sound", "notes": ["PBEsol has no long-range dispersion forces, so any speed that rests on contacts between neutral layers, chains or molecules is unsure."], "values": {"longitudinal speed of sound": 2.71, "transverse speed of sound": 1.67, "Debye temperature": 178}, "vCPU_hours": 0.054, "longest_run": "Our DFT code, PBEsol relaxation in a fixed cell for the elastic constants (6 atoms, 135 k-points, 6 steps): 12 s on 4 vCPUs (Intel Xeon)"}], "GGAs with dispersion forces": [{"method": "BEEF-vdW, from the elastic constants", "program": "VASP 6.6.1", "structure_from": "BEEF-vdW", "calculation": "Christoffel's equation for sound", "values": {"longitudinal speed of sound": 2.28, "transverse speed of sound": 1.27, "Debye temperature": 133}}, {"method": "optB86b-vdW, from the elastic constants", "program": "VASP 6.6.1", "structure_from": "optB86b-vdW", "calculation": "Christoffel's equation for sound", "values": {"longitudinal speed of sound": 3.36, "transverse speed of sound": 2.03, "Debye temperature": 228}}, {"method": "optB88-vdW, from the elastic constants", "program": "VASP 6.6.1", "structure_from": "optB88-vdW", "calculation": "Christoffel's equation for sound", "values": {"longitudinal speed of sound": 3.36, "transverse speed of sound": 1.97, "Debye temperature": 221}}, {"method": "PBE+D3, from the elastic constants", "program": "our DFT code", "structure_from": "PBE+D3", "calculation": "Christoffel's equation for sound", "values": {"longitudinal speed of sound": 3.22, "transverse speed of sound": 1.96, "Debye temperature": 221}, "vCPU_hours": 0.058, "longest_run": "Our DFT code, PBE+D3 relaxation in a fixed cell for the elastic constants (6 atoms, 160 k-points, 6 steps): 13 s on 4 vCPUs (Intel Xeon)"}, {"method": "rev-vdW-DF2, from the elastic constants", "program": "VASP 6.6.1", "structure_from": "rev-vdW-DF2", "calculation": "Christoffel's equation for sound", "values": {"longitudinal speed of sound": 3.34, "transverse speed of sound": 2.02, "Debye temperature": 227}}, {"method": "revPBE+D3, from the elastic constants", "program": "our DFT code", "structure_from": "revPBE+D3", "calculation": "Christoffel's equation for sound", "values": {"longitudinal speed of sound": 3.74, "transverse speed of sound": 2.35, "Debye temperature": 274}, "vCPU_hours": 0.12, "longest_run": "Our DFT code, revPBE+D3 relaxation in a fixed cell for the elastic constants (6 atoms, 200 k-points, 4 steps): 9 s on 16 vCPUs (Intel Xeon)"}, {"method": "rVV10, from the elastic constants", "program": "VASP 6.6.1", "structure_from": "rVV10", "calculation": "Christoffel's equation for sound", "values": {"longitudinal speed of sound": 3.58, "transverse speed of sound": 2.04, "Debye temperature": 228}}, {"method": "vdW-DF-cx, from the elastic constants", "program": "VASP 6.6.1", "structure_from": "vdW-DF-cx", "calculation": "Christoffel's equation for sound", "values": {"longitudinal speed of sound": 3.36, "transverse speed of sound": 2.09, "Debye temperature": 236}}, {"method": "vdW-DF2, from the elastic constants", "program": "VASP 6.6.1", "structure_from": "vdW-DF2", "calculation": "Christoffel's equation for sound", "values": {"longitudinal speed of sound": 3.06, "transverse speed of sound": 1.69, "Debye temperature": 182}}, {"method": "vdW-DF3-opt2, from the elastic constants", "program": "VASP 6.6.1", "structure_from": "vdW-DF3-opt2", "calculation": "Christoffel's equation for sound", "values": {"longitudinal speed of sound": 3.53, "transverse speed of sound": 2.13, "Debye temperature": 241}}], "meta-GGAs": [{"method": "LAK, from the elastic constants", "program": "VASP 6.6.1", "structure_from": "LAK", "calculation": "Christoffel's equation for sound", "notes": ["LAK has no long-range dispersion forces, so any speed that rests on contacts between neutral layers, chains or molecules is unsure."], "values": {"longitudinal speed of sound": 3.24, "transverse speed of sound": 1.82, "Debye temperature": 197}}, {"method": "MS2, from the elastic constants", "program": "VASP 6.6.1", "structure_from": "MS2", "calculation": "Christoffel's equation for sound", "notes": ["MS2 has no long-range dispersion forces, so any speed that rests on contacts between neutral layers, chains or molecules is unsure."], "values": {"longitudinal speed of sound": 1.92, "transverse speed of sound": 1.17, "Debye temperature": 115}}, {"method": "OFR2, from the elastic constants", "program": "VASP 6.6.1", "structure_from": "OFR2", "calculation": "Christoffel's equation for sound", "notes": ["OFR2 has no long-range dispersion forces, so any speed that rests on contacts between neutral layers, chains or molecules is unsure."], "values": {"longitudinal speed of sound": 2.85, "transverse speed of sound": 1.72, "Debye temperature": 189}}, {"method": "r²SCAN+D3, from the elastic constants", "program": "our DFT code", "structure_from": "r²SCAN+D3", "calculation": "Christoffel's equation for sound", "values": {"longitudinal speed of sound": 3.28, "transverse speed of sound": 1.97, "Debye temperature": 220}, "vCPU_hours": 0.12, "longest_run": "Our DFT code, r²SCAN+D3 relaxation in a fixed cell for the elastic constants (6 atoms, 135 k-points, 6 steps): 10 s on 16 vCPUs (Intel Xeon)"}, {"method": "r²SCAN+D4, from the elastic constants", "program": "our DFT code", "structure_from": "r²SCAN+D4", "calculation": "Christoffel's equation for sound", "values": {"longitudinal speed of sound": 3.19, "transverse speed of sound": 1.9, "Debye temperature": 211}, "vCPU_hours": 0.13, "longest_run": "Our DFT code, r²SCAN+D4 relaxation in a fixed cell for the elastic constants (6 atoms, 135 k-points, 6 steps): 9 s on 16 vCPUs (Intel Xeon)"}, {"method": "r²SCAN+rVV10, from the elastic constants", "program": "our DFT code", "structure_from": "r²SCAN+rVV10", "calculation": "Christoffel's equation for sound", "values": {"longitudinal speed of sound": 3.38, "transverse speed of sound": 2.02, "Debye temperature": 226}, "vCPU_hours": 0.26, "longest_run": "Our DFT code, r²SCAN+rVV10 relaxation in a fixed cell for the elastic constants (6 atoms, 160 k-points, 6 steps): 26 s on 16 vCPUs (Intel Xeon)"}, {"method": "r²SCAN, from the elastic constants", "program": "our DFT code", "structure_from": "r²SCAN", "calculation": "Christoffel's equation for sound", "notes": ["r²SCAN has no long-range dispersion forces, so any speed that rests on contacts between neutral layers, chains or molecules is unsure."], "values": {"longitudinal speed of sound": 2.59, "transverse speed of sound": 1.54, "Debye temperature": 165}, "vCPU_hours": 0.13, "longest_run": "Our DFT code, r²SCAN relaxation in a fixed cell for the elastic constants (6 atoms, 135 k-points, 6 steps): 8 s on 16 vCPUs (Intel Xeon)"}, {"method": "r²SCAN, from the elastic constants", "program": "VASP 6.6.1", "structure_from": "r²SCAN", "calculation": "Christoffel's equation for sound", "notes": ["r²SCAN has no long-range dispersion forces, so any speed that rests on contacts between neutral layers, chains or molecules is unsure."], "values": {"longitudinal speed of sound": 2.58, "transverse speed of sound": 1.55, "Debye temperature": 167}}], "hybrid functionals": [{"method": "HSE06+D3, from the polycrystal's moduli", "program": "our DFT code", "structure_from": "HSE06+D3", "calculation": "small strains in HSE06", "notes": ["Our DFT code strained the relaxed crystal in HSE06+D3. Its stresses are corrected for a coarse k-mesh by runs of r²SCAN+rVV10."], "values": {"Debye temperature": 239}, "vCPU_hours": 0.41, "longest_run": "Our DFT code, r²SCAN+rVV10 relaxation in a fixed cell for the elastic constants (6 atoms, 160 k-points, 4 steps): 14 s on 4 vCPUs (Intel Xeon)"}, {"method": "HSEsol, from the polycrystal's moduli", "program": "our DFT code", "structure_from": "HSEsol", "calculation": "small strains in a hybrid", "notes": ["Our DFT code strained the relaxed crystal in HSEsol. Its stresses are corrected for a coarse k-mesh by runs of r²SCAN."], "values": {"Debye temperature": 166}, "vCPU_hours": 1.3, "longest_run": "Our DFT code, HSEsol relaxation in a fixed cell for the elastic constants (6 atoms, 54 k-points, 3 steps): 78 s on 16 vCPUs (Intel Xeon)"}, {"method": "PBE0, from the polycrystal's moduli", "program": "our DFT code", "structure_from": "PBE0", "calculation": "small strains in a hybrid", "notes": ["Our DFT code strained the relaxed crystal in PBE0. Its stresses are corrected for a coarse k-mesh by runs of r²SCAN."], "caution": "Some of these results are doubtful; see the notes after them.", "values": {"Debye temperature": 80.5}, "vCPU_hours": 0.4, "longest_run": "Our DFT code, r²SCAN relaxation in a fixed cell for the elastic constants (6 atoms, 112 k-points, 7 steps): 14 s on 16 vCPUs (Intel Xeon)", "notes_on_the_results": {"notes": ["Its relaxation moved far from the starting structure, so its bonding may differ from the real crystal's.", "Its layers, chains or molecules are all but unbound in this functional, so its volume probably depends on where the relaxation stopped."]}}, {"method": "r²SCAN0, from the polycrystal's moduli", "program": "our DFT code", "structure_from": "r²SCAN0", "calculation": "small strains in a hybrid", "notes": ["Our DFT code strained the relaxed crystal in r²SCAN0. Its stresses are corrected for a coarse k-mesh by runs of r²SCAN."], "values": {"Debye temperature": 165}, "vCPU_hours": 0.47, "longest_run": "Our DFT code, r²SCAN relaxation in a fixed cell for the elastic constants (6 atoms, 135 k-points, 5 steps): 20 s on 4 vCPUs (Intel Xeon)"}, {"method": "r²SCANh, from the polycrystal's moduli", "program": "our DFT code", "structure_from": "r²SCANh", "calculation": "small strains in a hybrid", "notes": ["Our DFT code strained the relaxed crystal in r²SCANh. Its stresses are corrected for a coarse k-mesh by runs of r²SCAN."], "values": {"Debye temperature": 167}, "vCPU_hours": 0.39, "longest_run": "Our DFT code, r²SCANh relaxation in a fixed cell for the elastic constants (6 atoms, 54 k-points, 3 steps): 20 s on 16 vCPUs (Intel Xeon)"}]}, "without_a_value": [{"methods": ["small strains in a hybrid, on B3LYP in our DFT code"], "why": "It ran, and gave no value of this that we count. Its report says: Hill's mean would give a bulk modulus of 0.1 GPa and a shear modulus of 0.1 GPa. Those may be far off, and don't count as results, since the strain ε₆ costs too little to tell whether the crystal is mechanically stable."}, {"methods": ["Christoffel's equation for sound, on RPBE in our DFT code"], "why": "It ran, and gave no value of this that we count. Its report says: Hill's mean would give a bulk modulus of 0.7 GPa and a shear modulus of 0.2 GPa. Those may be far off, and don't count as results, since a strain in the proportions ε₁ = −0.2, ε₂ = ε₆ = 0.2, ε₄ = 1 costs too little to tell whether the crystal is mechanically stable."}, {"methods": ["Christoffel's equation for sound, on revPBE in our DFT code"], "why": "It ran, and gave no value of this that we count. Its report says: Hill's mean would give a bulk modulus of 0.1 GPa and a shear modulus of 0.0 GPa. Those may be far off, and don't count as results, since the strain ε₆ costs too little to tell whether the crystal is mechanically stable."}, {"methods": ["Christoffel's equation for sound, on BLYP in our DFT code", "Christoffel's equation for sound, on AM05 in VASP"], "why": "It ran, and gave no value of this that we count. Its report says: No moduli are given, since the strain ε₆ costs too little to tell whether the crystal is mechanically stable."}, {"methods": ["Christoffel's equation for sound, on SCAN in VASP"], "why": "It ran, and gave no value of this that we count. Its report says: Sound, from the elastic constants by VASP's SCAN: not settled. Two cells with opposite strains lie on average 0.06 meV per atom lower than they would if their stress were linear in the strain, so the stresses give no reliable elastic constants. That happens where the atoms are about to shift off their places, and any strain of that kind tips them."}, {"methods": ["Christoffel's equation for sound, on revTPSS in VASP"], "why": "It ran, and gave no value of this that we count. Its report says: Hill's mean would give a bulk modulus of 0.4 GPa and a shear modulus of 0.5 GPa. Those may be far off, and don't count as results, since the strain ε₃ costs too little to tell whether the crystal is mechanically stable."}], "notes_on_the_results": {"notes_on_several_methods": [{"methods": ["LDA, from the elastic constants", "PBE, from the elastic constants", "PBEsol, from the elastic constants", "BEEF-vdW, from the elastic constants", "optB86b-vdW, from the elastic constants", "optB88-vdW, from the elastic constants", "PBE+D3, from the elastic constants", "rev-vdW-DF2, from the elastic constants", "revPBE+D3, from the elastic constants", "rVV10, from the elastic constants", "vdW-DF-cx, from the elastic constants", "vdW-DF2, from the elastic constants", "vdW-DF3-opt2, from the elastic constants", "LAK, from the elastic constants", "MS2, from the elastic constants", "OFR2, from the elastic constants", "r²SCAN+D3, from the elastic constants", "r²SCAN+D4, from the elastic constants", "r²SCAN+rVV10, from the elastic constants", "r²SCAN, from the elastic constants"], "note": "Cahill's model counts every atom, and so can be too high for a crystal of stiff molecules."}]}}